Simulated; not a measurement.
{"material": "amorphous SiO₂/largely crystalline HfO₂ with an oxide layer of 50% Ce and 50% Ge", "family": "dipole layers between amorphous silica and largely crystalline hafnia", "design": {"dopant": "Ge", "codopant": "Ce", "share": 50}, "added_cations_1e14_per_cm2": {"Ce": 3.63, "Ge": 3.63}, "method": "Learned potentials made this structure. NEP89 quenched the two films, and PET-MAD relaxed them, and then, with every mass set to 25 u, melted the middle of the stack at 5000 K, held it at 3200 K for 4.5 ps, cooled it to 1400 K in 9 ps and then to 100 K, and relaxed it. r²SCAN at 500 eV (PAW, Γ point, dipole correction) then relaxed it for up to 12 steps, towards 0.12 eV/Å. Atoms tagged 0 stayed where the potentials put them, and those tagged 2 moved as one body. The undoped stacks' and crystalline oxides' values were calculated beforehand in the DFT code, with the same PAW files. A threshold shift is the vacuum step of a blank, which is the same stack with a layer of HfO₂, less this stack's.", "check_against_measurements": "This method missed its check: for six elements, differences between mean shifts were 0.32 V off, where 0.25 was allowed and predicting no change gives 0.44. That supports a large change's direction, and not its size. The other quantities are unchecked. No measured shift was compared for Ce. No measured shift was compared for Ge.", "limits": "There is no silicon channel, gate metal or fixed charge, and the layer was put at the interface by hand. The potentials have no explicit long-range electrostatics. PET-MAD's energies favour large dipoles more than r²SCAN's do, so it probably exaggerates differences between layers. The slab's free faces can set its gap. The melt's height is fixed by an assumed volume for each oxide, which the added thickness mostly repeats.", "note": "This is one small glass. Its step scatters from glass to glass by 0.6 to 1.2 V, depending on the layer, so only the mean of many is a prediction. A state's shares are as the DFT code divides it among the atoms, and another division would give other shares.", "zero_of_the_shifts": "The blank only adds HfO₂ to HfO₂, which should shift nothing, yet its vacuum step lies 0.26 ± 0.05 V from that of the stack with no layer, for an unknown cause. So the zero of these shifts is unsure by about that much, and those from the blank were mostly more negative than the measured ones.", "threshold_shift_of_all_cells_V": {"mean": -0.392, "standard_error": 0.061, "cells": 122, "mean_from_the_stack_with_no_layer": -0.126}, "r2SCAN": {"vacuum_step_hafnia_less_silica_eV": -1.052, "slab_gap_eV": 0.645, "highest_filled_state_shares": {"O": 0.95, "Si": 0.0, "Hf": 0.04, "Ge": 0.0, "Ce": 0.01}, "lowest_empty_state_shares": {"O": 0.04, "Si": 0.0, "Hf": 0.0, "Ge": 0.0, "Ce": 0.96}, "threshold_shift_V": -0.593, "largest_force_left_eV_per_angstrom": 0.468, "dopants": {"Ce": {"effective_coordination_number": 4.48, "oxygen_bond_angstrom": 2.2, "share_of_its_oxygens_on_Si": 0.35, "share_of_its_oxygens_on_Hf": 0.47}, "Ge": {"effective_coordination_number": 3.96, "oxygen_bond_angstrom": 1.758, "share_of_its_oxygens_on_Si": 0.27, "share_of_its_oxygens_on_Hf": 0.53}}, "Si_O_Si_bridges": 44, "oxygens_on_one_Si": 9, "O_O_bonds": 0}, "structure_from_the_learned_potentials": {"cell_angstrom": [10.5, 10.5, 29.0], "elements": "O O O O O O Si Si Si O O O Si O Si Si Si Si O O O O O Si O O O Si O O Si O O O Si O O O Si O O Si O O O O O Si Si O Si O O O O O Si O O Si O Si O Si Si Si O O Si O O O O Hf Hf O Hf Hf O O Hf O O O Hf O O O O O O O Hf O Hf O O O O O Hf Hf O O O Hf Hf Hf O Hf O Hf O O O Hf O Hf O O O O O Hf O O O O O Hf O O Hf O Hf O O O Hf O O Hf Hf O O Ge O Ce Ge O O O O Ce O O Ce O O O Ge O Ge Ce O O O O", "tags": "110011000000110100011000011101011011011011000001000010111000010101010111122221121222212121222121212221222112111121121212212111122212111111112212111111111111111111111111", "positions_angstrom": [[7.613, 6.839, 11.941], [5.465, 1.646, 14.702], [2.245, 6.961, 5.887], [9.739, 0.756, 5.1], [10.396, 1.26, 10.404], [6.605, 10.026, 10.358], [4.377, 3.445, 6.668], [8.325, 4.834, 6.448], [2.793, 5.748, 6.815], [3.972, 4.904, 6.036], [1.731, 2.239, 8.738], [9.006, 8.667, 5.428], [3.626, 0.813, 11.36], [3.528, 9.928, 12.243], [6.05, 4.673, 8.676], [7.723, 0.391, 11.426], [5.438, 9.182, 6.504], [8.047, 7.608, 6.225], [8.058, 1.578, 6.871], [0.108, 3.422, 13.468], [3.349, 5.797, 10.654], [2.16, 9.079, 7.637], [0.265, 2.458, 6.677], [9.608, 6.411, 8.459], [4.755, 3.789, 8.228], [6.603, 3.945, 9.976], [2.076, 4.997, 12.743], [10.395, 10.223, 10.919], [3.973, 8.956, 5.829], [8.522, 4.269, 11.555], [6.451, 1.424, 6.749], [7.718, 1.794, 10.602], [3.332, 0.502, 17.377], [10.213, 9.863, 7.307], [8.814, 5.865, 11.494], [0.761, 3.728, 10.844], [1.187, 9.284, 5.23], [5.648, 6.141, 9.165], [5.808, 1.696, 13.157], [9.506, 5.06, 7.561], [9.304, 6.192, 9.991], [0.592, 4.439, 12.316], [5.422, 9.258, 8.147], [1.712, 4.614, 7.287], [3.032, 2.526, 6.554], [6.487, 8.022, 6.098], [5.645, 2.652, 6.036], [4.18, 6.7, 9.544], [9.346, 2.083, 6.011], [3.34, 6.514, 8.128], [2.411, 8.58, 6.102], [6.914, 4.845, 7.295], [2.298, 9.195, 14.581], [8.411, 7.38, 7.834], [0.688, 9.376, 9.808], [8.87, 9.733, 11.058], [1.151, 2.269, 10.254], [0.404, 7.352, 8.231], [8.251, 6.157, 5.511], [1.647, 2.975, 7.309], [6.047, 0.08, 5.945], [2.856, 6.267, 12.117], [5.942, 1.275, 8.281], [7.353, 3.239, 11.205], [10.173, 9.781, 5.686], [5.561, 10.484, 9.197], [8.738, 3.546, 5.527], [4.172, 0.425, 9.907], [0.667, 8.96, 8.251], [6.64, 2.998, 12.646], [2.228, 1.574, 11.228], [4.484, 1.832, 12.228], [8.386, 10.384, 15.755], [2.059, 4.46, 22.368], [9.056, 4.454, 22.374], [0.307, 0.319, 22.076], [0.312, 7.044, 23.469], [7.168, 5.023, 19.434], [6.441, 7.098, 19.563], [7.31, 5.569, 22.089], [3.812, 0.052, 19.424], [7.31, 0.32, 22.083], [5.561, 5.9, 23.9], [0.291, 3.04, 21.885], [3.808, 1.791, 23.469], [10.203, 5.818, 12.359], [2.057, 0.651, 23.886], [3.88, 5.882, 18.54], [5.556, 3.088, 23.853], [9.025, 7.758, 18.457], [2.067, 8.344, 23.832], [3.826, 8.293, 21.88], [0.303, 1.792, 23.468], [9.783, 5.325, 17.286], [3.817, 7.046, 23.468], [1.989, 4.24, 20.258], [9.062, 8.341, 23.846], [7.396, 3.163, 18.781], [2.063, 5.904, 23.892], [2.05, 3.09, 23.835], [5.562, 9.705, 22.364], [0.304, 4.536, 19.194], [9.058, 0.646, 23.894], [3.811, 0.32, 22.074], [5.567, 8.342, 23.844], [7.404, 8.882, 19.439], [2.044, 9.784, 16.476], [5.562, 4.455, 22.376], [1.886, 9.749, 20.218], [3.796, 3.358, 19.685], [5.761, 9.844, 20.189], [2.264, 6.43, 17.603], [5.553, 0.645, 23.892], [8.591, 7.472, 15.656], [7.071, 5.798, 17.512], [7.306, 1.792, 23.476], [4.354, 3.299, 17.781], [9.058, 9.705, 22.367], [1.672, 4.494, 17.595], [9.065, 5.898, 23.898], [3.816, 3.041, 21.887], [0.662, 10.05, 12.395], [3.814, 5.568, 22.084], [9.333, 0.98, 17.327], [9.08, 1.494, 20.542], [5.495, 4.403, 20.297], [4.328, 4.514, 15.083], [9.049, 3.089, 23.851], [7.304, 3.038, 21.891], [2.06, 9.71, 22.36], [1.33, 8.301, 17.538], [0.308, 5.566, 22.083], [0.332, 8.473, 19.494], [1.85, 2.553, 15.355], [0.484, 1.258, 20.038], [9.042, 4.863, 20.184], [1.917, 7.597, 12.081], [9.141, 9.285, 20.343], [5.17, 7.298, 17.969], [5.061, 1.685, 19.785], [0.306, 8.291, 21.883], [7.314, 7.046, 23.475], [7.181, 1.658, 19.973], [7.316, 8.29, 21.886], [1.932, 6.016, 15.482], [7.476, 8.891, 15.687], [2.494, 1.701, 19.75], [0.532, 4.103, 15.729], [2.106, 9.124, 12.873], [7.75, 0.335, 18.494], [8.81, 1.011, 12.714], [4.562, 7.97, 10.505], [6.668, 8.636, 17.273], [5.971, 8.258, 12.204], [6.477, 8.587, 14.268], [6.525, 0.29, 12.622], [3.962, 2.562, 16.0], [10.434, 2.58, 18.53], [9.456, 2.446, 15.877], [0.096, 10.434, 18.554], [3.64, 6.064, 14.932], [4.025, 6.663, 13.249], [8.607, 6.614, 17.17], [10.12, 1.218, 14.157], [4.04, 7.225, 16.191], [0.413, 0.248, 16.05], [0.966, 6.539, 19.251], [3.953, 8.709, 18.509]]}, "structure_after_r2SCAN": {"cell_angstrom": [10.5, 10.5, 29.0], "elements": "O O O O O O Si Si Si O O O Si O Si Si Si Si O O O O O Si O O O Si O O Si O O O Si O O O Si O O Si O O O O O Si Si O Si O O O O O Si O O Si O Si O Si Si Si O O Si O O O O Hf Hf O Hf Hf O O Hf O O O Hf O O O O O O O Hf O Hf O O O O O Hf Hf O O O Hf Hf Hf O Hf O Hf O O O Hf O Hf O O O O O Hf O O O O O Hf O O Hf O Hf O O O Hf O O Hf Hf O O Ge O Ce Ge O O O O Ce O O Ce O O O Ge O Ge Ce O O O O", "tags": "110011000000110100011000011101011011011011000001000010111000010101010111122221121222212121222121212221222112111121121212212111122212111111112212111111111111111111111111", "positions_angstrom": [[7.666, 6.593, 11.945], [6.196, 1.49, 14.651], [2.245, 6.961, 5.887], [9.739, 0.756, 5.1], [10.519, 1.209, 10.511], [6.848, 9.852, 10.133], [4.377, 3.445, 6.668], [8.325, 4.834, 6.448], [2.793, 5.748, 6.815], [3.972, 4.904, 6.036], [1.731, 2.239, 8.738], [9.006, 8.667, 5.428], [3.716, 0.726, 11.531], [3.478, 9.739, 12.152], [6.05, 4.673, 8.676], [7.798, 0.271, 11.247], [5.438, 9.182, 6.504], [8.047, 7.608, 6.225], [8.058, 1.578, 6.871], [0.359, 3.226, 13.482], [3.284, 5.799, 10.622], [2.16, 9.079, 7.637], [0.265, 2.458, 6.677], [9.608, 6.411, 8.459], [4.755, 3.789, 8.228], [6.748, 3.924, 9.868], [2.183, 4.892, 12.787], [10.496, 10.158, 10.968], [3.973, 8.956, 5.829], [8.637, 4.054, 11.493], [6.451, 1.424, 6.749], [7.799, 1.664, 10.378], [3.771, 0.144, 17.186], [10.213, 9.863, 7.307], [8.901, 5.661, 11.472], [0.872, 3.68, 10.844], [1.187, 9.284, 5.23], [5.634, 6.109, 9.22], [6.013, 1.501, 13.09], [9.506, 5.06, 7.561], [9.354, 6.122, 9.994], [0.714, 4.307, 12.345], [5.422, 9.258, 8.147], [1.712, 4.614, 7.287], [3.032, 2.526, 6.554], [6.487, 8.022, 6.098], [5.645, 2.652, 6.036], [4.158, 6.68, 9.544], [9.346, 2.083, 6.011], [3.34, 6.514, 8.128], [2.411, 8.58, 6.102], [6.914, 4.845, 7.295], [2.413, 9.222, 14.649], [8.411, 7.38, 7.834], [0.775, 9.358, 9.812], [8.992, 9.614, 11.079], [1.264, 2.216, 10.283], [0.404, 7.352, 8.231], [8.251, 6.157, 5.511], [1.647, 2.975, 7.309], [6.047, 0.08, 5.945], [2.933, 6.178, 12.153], [5.942, 1.275, 8.281], [7.443, 3.09, 11.028], [10.173, 9.781, 5.686], [5.677, 10.461, 9.198], [8.738, 3.546, 5.527], [4.489, 0.49, 10.155], [0.667, 8.96, 8.251], [6.565, 2.824, 12.348], [2.409, 1.588, 11.22], [4.43, 1.527, 12.741], [8.332, 10.443, 15.6], [2.662, 4.112, 22.085], [9.659, 4.106, 22.092], [0.91, -0.03, 21.794], [0.915, 6.695, 23.187], [7.836, 4.697, 19.032], [7.102, 6.655, 19.316], [7.913, 5.221, 21.807], [4.345, -0.386, 19.121], [7.913, -0.028, 21.801], [6.164, 5.551, 23.618], [0.894, 2.692, 21.603], [4.411, 1.442, 23.186], [10.257, 5.636, 12.377], [2.66, 0.302, 23.604], [4.495, 5.479, 18.376], [6.158, 2.74, 23.571], [9.553, 7.538, 18.189], [2.67, 7.995, 23.55], [4.429, 7.944, 21.598], [0.906, 1.443, 23.186], [10.386, 5.227, 16.949], [4.42, 6.697, 23.186], [2.619, 3.936, 20.012], [9.666, 7.992, 23.564], [8.146, 2.737, 18.318], [2.666, 5.555, 23.61], [2.653, 2.742, 23.553], [6.165, 9.357, 22.082], [0.982, 4.422, 19.0], [9.662, 0.297, 23.611], [4.414, -0.028, 21.792], [6.17, 7.993, 23.561], [7.943, 8.579, 19.25], [2.023, 9.949, 16.472], [6.164, 4.106, 22.094], [2.477, 9.454, 19.947], [4.408, 3.052, 19.369], [6.182, 9.326, 19.927], [2.937, 6.414, 17.451], [6.156, 0.297, 23.609], [9.0, 7.513, 15.406], [7.683, 5.554, 17.144], [7.909, 1.443, 23.194], [4.927, 2.941, 17.482], [9.661, 9.356, 22.084], [2.282, 4.412, 17.421], [9.668, 5.55, 23.615], [4.419, 2.693, 21.605], [0.688, 9.986, 12.465], [4.417, 5.219, 21.802], [9.633, 1.131, 17.472], [9.659, 1.274, 20.015], [6.276, 3.863, 19.957], [4.402, 4.007, 14.71], [9.652, 2.74, 23.569], [7.907, 2.69, 21.608], [2.663, 9.361, 22.078], [1.778, 8.166, 17.278], [0.911, 5.218, 21.801], [0.868, 8.276, 19.207], [2.222, 1.963, 15.538], [1.133, 1.092, 19.831], [9.622, 4.56, 19.883], [1.965, 7.471, 12.286], [9.715, 9.062, 20.071], [5.777, 6.862, 17.769], [5.624, 1.265, 19.454], [0.909, 7.943, 21.601], [7.917, 6.697, 23.193], [7.643, 1.502, 19.767], [7.919, 7.941, 21.603], [2.472, 5.948, 15.406], [7.74, 8.811, 15.537], [3.115, 1.411, 19.46], [1.181, 3.826, 15.637], [2.108, 9.05, 12.978], [8.15, 0.016, 18.417], [8.677, 1.008, 12.57], [4.61, 7.92, 10.52], [7.09, 8.394, 17.151], [6.142, 8.109, 12.12], [6.66, 8.456, 14.147], [6.493, 0.1, 12.346], [4.427, 2.069, 15.775], [11.12, 2.475, 18.315], [9.749, 2.487, 15.9], [0.726, 10.319, 18.287], [4.098, 5.684, 14.746], [4.275, 6.453, 13.102], [9.175, 6.479, 16.808], [9.844, 1.164, 14.211], [4.915, 6.653, 15.918], [0.25, 0.117, 15.898], [1.611, 6.392, 19.066], [4.312, 8.148, 18.188]]}, "run_times": ["melt and quench of 2 cells with the learned potential PET-MAD, 64 runs (168 atoms): 2,917 to 5,629 s each on 4 vCPUs (AMD EPYC, Intel Xeon).", "r²SCAN relaxation, 128 runs (168 atoms): 474 to 12,619 s each on 16 vCPUs (AMD EPYC, Intel Xeon).", "HSE06 single point, 4 runs (168 atoms): 518 to 1,249 s each on 16 vCPUs (AMD EPYC, Intel Xeon)."]}